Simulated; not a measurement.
{"formula": "Ta2WCu", "space_group": "P4/mmm", "property": "relaxed structure and formation energy", "method": {"name": "r²SCAN", "program": "dft", "known_error": "On alloys and other crystals with few anions or none in our tests, it missed measured formation enthalpies by 0.05 eV per atom and volumes by 1.5% on average. Its competing phases and elements may have used any of our builds. Put on one zero, their energies agreed within 0.13 meV per atom in nine of ten, but about one magnetic run in fifty ended in another state."}, "notes": ["A learned potential took the relaxation's first steps, and DFT finished it. No distortion of lower symmetry was looked for, except any that an order of spins or orbitals brings, so the crystal may be unstable against one.", "The values with spin–orbit coupling rest on a further run, with no atom moved. All the others leave it out.", "The hull is built from a list of measured and predicted phases of these elements, in the same method. Most of those were relaxed by a learned potential and then loosely by DFT, which in a few left the potential's cell as it was.", "In our tests the cohesive energies of 22 transition metals missed by 0.4 eV per atom on average, and a compound carries its elements' errors in proportion.", "The states at the Fermi level are averaged over about 0.1 eV.", "The formation energy is relative to bcc Ta, bcc W and fcc Cu.", "Our list of phases has no other structure of this formula, so none was compared."], "values": {"formation_energy_eV_per_atom": 0.035, "energy_above_hull_meV_per_atom": 94, "cohesive_energy_eV_per_atom": 6.91, "band_gap_eV": 0.0, "states_at_fermi_level_per_eV_per_atom": 0.93, "unenhanced_sommerfeld_coefficient_mJ_per_K2_per_mol_of_atoms": 2.2, "density_g_per_cm3": 15.87, "volume_Å3_per_atom": 15.93, "magnetic_order": "none", "formation_energy_with_spin_orbit_eV_per_atom": 0.037, "band_gap_with_spin_orbit_eV": 0.0, "states_at_fermi_level_with_spin_orbit_per_eV_per_atom": 0.82, "dimensions_of_bonding": 3, "is_polar": false, "nearest_neighbours_Å": {"Ta–Cu": 2.74, "Ta–W": 2.76}, "neighbours": {"Ta": "4 Cu at 2.74 Å, 4 W at 2.76 Å and 6 Ta (1 at 2.97, 1 at 3.04 and 4 at 3.25 Å)", "W": "8 Ta at 2.76 Å, 2 Cu at 3.01 Å and 4 W at 3.25 Å", "Cu": "8 Ta at 2.74 Å and 2 W at 3.01 Å"}, "shortest_distances_of_other_pairs_Å": {"Cu–Cu": 3.25}, "lowest_mixture_of_other_formulas": [{"formula": "Ta2W", "space_group": "I4/mmm", "share_of_atoms": 0.75, "formation_energy_eV_per_atom": -0.079, "structure_is_from": "Alexandria"}, {"formula": "Cu", "share_of_atoms": 0.25}], "energy_above_that_mixture_meV_per_atom": 94}, "structure": {"cell": {"a": 3.254, "c": 6.019}, "sites": [["Ta", "2g", 0, 0, 0.2529], ["W", "1c", 0.5, 0.5, 0], ["Cu", "1d", 0.5, 0.5, 0.5]], "relaxed_in": "r²SCAN", "before_relaxation": {"source": "a calculated one from the Alexandria database", "space_group": "P4/mmm", "cell": {"a": 3.274, "c": 6.067}, "sites": [["Ta", "2g", 0, 0, 0.2533], ["W", "1c", 0.5, 0.5, 0], ["Cu", "1d", 0.5, 0.5, 0.5]]}}, "notes_on_the_results": {"notes": ["No lower state came from starting with parallel or opposed spins."]}, "run_times": {"relaxation_and_ground_state": ["The learned potential PET-MAD, first guess at the structure, which DFT may not use (4 atoms): 16 s on 4 vCPUs (AMD EPYC).", "r²SCAN single point, 16 runs: from 4 s (4 atoms, 486 k-points, spin-polarised, light settings) to 20 s (8 atoms, 256 k-points, spin-polarised, light settings) on 4 vCPUs, summing to 2.7 min.", "r²SCAN relaxation (4 atoms, 576 k-points, 5 steps): 6 s on 4 vCPUs (AMD EPYC).", "r²SCAN relaxation (4 atoms, 3,200 k-points, 5 steps): 13 s on 16 vCPUs (Intel Xeon).", "r²SCAN single point with band energies (4 atoms, 720 k-points, bands at 306 k-points): 14 s on 4 vCPUs (AMD EPYC).", "r²SCAN single point with density of states (4 atoms, 2,250 k-points): 18 s on 4 vCPUs (AMD EPYC).", "r²SCAN+SOC single point with density of states (4 atoms, 2,250 k-points): 15 s on 16 vCPUs (Intel Xeon).", "Together these used 22 vCPU-minutes."]}}